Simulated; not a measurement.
{"formula": "La2Ru2Ga2B", "space_group": "C2/m", "property": "Mössbauer parameters", "of": {"nucleus": "99Ru"}, "method": {"name": "r²SCAN", "program": "dft", "known_error": "In our tests its isomer shifts missed 11 measured ones by 0.06 mm/s on average, of a range of 1.9."}, "notes": ["The parameters are for atoms at rest. Velocities are for the γ ray of 89.4 keV. The coupling is eQVzz, for the excited level's tabulated quadrupole moment Q of +231 mb (Stone, IAEA, INDC(NDS)-0833, 2021).", "The isomer shift is against Ru metal, from the density at the nucleus by a straight line that is fitted to the measured shifts of 11 sites. Four of those are complex ions, which we calculated in salts of our own choice. We haven't compared this nucleus's calculated couplings with measured ones."], "structure": {"cell": {"a": 10.938, "b": 4.475, "c": 7.578, "beta": 131.19}, "sites": [["La", "4i", 0.4425, 0, 0.1817], ["Ru", "4i", 0.2069, 0, 0.3191], ["Ga", "4i", 0.1654, 0, 0.61], ["B", "2a", 0, 0, 0]], "relaxed_in": "r²SCAN", "starting_structure": "a calculated one from the Alexandria database"}, "values": {"sites": {"Ru": {"isomer_shift_mm_per_s": -0.15, "quadrupole_coupling_mm_per_s": 0.51, "Vzz_1e21_V_per_m2": 6.62, "asymmetry": 0.28, "Vzz_axis": "at 33° to its shortest bond (to B)"}}}, "ground_state": {"method": "r²SCAN", "program": "dft", "energy_above_hull_meV_per_atom": 38, "magnetic_order": "none"}, "notes_on_the_results": {"notes": ["By Löwdin's projections, Ru's d orbitals hold 7.40 electrons, and dxy + dx²−y² − (dxz + dyz)/2 − dz² is −0.02, with z along the axis of Vzz. These counts move charge from anions to cations, so they compare only between sites with like neighbours, and to about 0.03 electron. A positive imbalance makes Vzz more positive, but uneven p orbitals, which aren't counted, often outweigh it."]}, "run_times": {"this_property": ["r²SCAN single point with electric field gradients, 2 runs (7 atoms): 15 s (1,440 k-points) and 24 s (2,880 k-points) on 16 vCPUs (AMD EPYC).", "r²SCAN single point (7 atoms, 672 k-points): 7 s on 16 vCPUs (AMD EPYC).", "Together these used 12 vCPU-minutes."]}}